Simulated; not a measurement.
{"material": "amorphous Sr₀.₉Hf₀.₁O₁.₁ on Si", "family": "amorphous insulators on silicon, germanium and other cubic channels", "design": {"channel": "Si", "host": "Sr", "guest": "Hf", "share": 0.1, "nitrogen": 0}, "what": "one periodic stack of amorphous Sr₀.₉Hf₀.₁O₁.₁ and Si(001), with two interfaces", "formula": "Hf5Sr47O73Si88", "method": "A stack is periodic, with two abrupt interfaces on Si(001), and has no native oxide, interlayer, hydrogen or fixed charge. The insulator has just enough extra anions to take the electrons of the faces' cut bonds. The insulator was melted and quenched between the faces by the learned potential PET-MAD, with every mass set to 25 u, under restraints that keep the channel whole, its back bonds free of anions, the anions apart and the film unpolarised. Then r²SCAN relaxed it for up to about eight steps at one k-point, with the channel's inner planes held, and lined up the two sides by the potentials at their atoms. The insulator's edges are medians over 6 cells of the glass alone, which PET-MAD quenched and r²SCAN relaxed. They are from PBE0 with 1/ε∞ of exact exchange, in one snapshot of PET-MAD's zero-point and 300 K vibrations. The channel's edges are HSE06's at r²SCAN's lattice, with the valence edge raised as spin–orbit coupling raises r²SCAN's. The code is our DFT code, but for the channel's lattice and spin–orbit shift and the glass's ε∞, which are VASP's.", "check_against_measurements": {"summary": "This method failed its check, against internal photoemission from one group on 12 channels and photoemission from seven groups on silicon. Between channels, a change in the insulator's conduction edge over the channel's valence edge was 0.68 eV off (root mean square), where 0.5 was allowed and predicting no change gives 0.70. A change of insulator was 0.69 eV off for electrons, against 0.64, and 0.87 for holes, against 0.92. Without silica, both were about twice as far off as predicting no change. Against internal photoemission, the conduction edges of insulators other than silica lay 0.5 eV too low on silicon, on average, and 0.5 eV too high on germanium. Barriers for holes were 0.7 eV too high on average, and Al₂O₃'s and HfO₂'s on silicon 0.9 to 2.3 eV too high. Nine of the alloy channels weren't compared, SiGe among them. The channel's gap, which the barrier for electrons subtracts, is unchecked, as are the density, the permittivity and the bonds.", "properties": {}}, "caveats": ["The potential feels no long-range field, and it sets where the ions near the interface end up, and so the interface's dipole. Melting eight pairs again in r²SCAN moved their mean barriers by up to 0.7 eV, and the standard errors leave that out.", "A stack has a gap if r²SCAN gives it over 0.3 eV at its one k-point. The others are averaged in, and the mean is unsound if they are the majority.", "By our own rule, a cell is partly crystallised if its cations' strongest Bragg peak is over half a perfect crystal's. Glassy ones have 0.15 to 0.4 of it, and some lie between.", "The hybrid's gaps of these glasses can miss those of real films by about 2 eV either way. Silica's is 9.9 eV against a measured 8.9 (Afanas'ev and Stesmans, 2000)."], "this_stack": {"electron_barrier_ev": 0.608, "hole_barrier_ev": 2.623, "r2scan_gap_at_one_k_point_ev": 1.086}, "mean_of_all_stacks": {"electron_barrier_ev": 0.832, "hole_barrier_ev": 2.399, "percent_with_a_gap": 80.0}, "partly_crystallised": false, "strongest_bragg_peak_of_the_cations": 0.187, "mean_atom_of_the_channel_faces": {"bonds_to_insulator_anions": 2.0, "bonds_to_insulator_cations": 0.0, "bonds_along_the_face": 0.0, "share_with_under_four_bonds": 0.0}, "largest_force_left_ev_angstrom": 0.107, "quench_ps": 13.8, "structure_from_learned_potential": {"lattice_angstrom": [[10.88, 0.0, 0.0], [0.0, 10.88, 0.0], [0.0, 0.0, 35.303]], "sites_fractional": [["Si", 0.9888, 0.9802, 0.3862], ["Si", 0.2757, 0.2721, 0.3857], ["Si", 0.0178, 0.5243, 0.3926], ["Si", 0.2285, 0.7307, 0.3877], ["Si", 0.5347, 0.0207, 0.3877], ["Si", 0.7467, 0.2313, 0.387], ["Si", 0.4885, 0.4793, 0.3819], ["Si", 0.776, 0.7672, 0.3893], ["Si", 0.1243, 0.3801, 0.3507], ["Si", 0.3816, 0.1227, 0.3489], ["Si", 0.1268, 0.8716, 0.347], ["Si", 0.373, 0.6251, 0.3476], ["Si", 0.6343, 0.3704, 0.3469], ["Si", 0.8818, 0.1229, 0.3476], ["Si", 0.6321, 0.8729, 0.349], ["Si", 0.8791, 0.6244, 0.3498], ["Si", 0.0034, 0.2532, 0.3099], ["Si", 0.2524, 0.0004, 0.3095], ["Si", 0.9996, 0.7487, 0.3086], ["Si", 0.248, 0.4997, 0.3089], ["Si", 0.5025, 0.2494, 0.3085], ["Si", 0.7524, 0.0003, 0.3087], ["Si", 0.5009, 0.7517, 0.3097], ["Si", 0.7537, 0.5023, 0.3094], ["Si", 0.125, 0.125, 0.2697], ["Si", 0.375, 0.375, 0.2697], ["Si", 0.125, 0.625, 0.2697], ["Si", 0.375, 0.875, 0.2697], ["Si", 0.625, 0.125, 0.2697], ["Si", 0.875, 0.375, 0.2697], ["Si", 0.625, 0.625, 0.2697], ["Si", 0.875, 0.875, 0.2697], ["Si", 0.0, 0.0, 0.2311], ["Si", 0.25, 0.25, 0.2311], ["Si", 0.0, 0.5, 0.2311], ["Si", 0.25, 0.75, 0.2311], ["Si", 0.5, 0.0, 0.2311], ["Si", 0.75, 0.25, 0.2311], ["Si", 0.5, 0.5, 0.2311], ["Si", 0.75, 0.75, 0.2311], ["Si", 0.125, 0.375, 0.1926], ["Si", 0.375, 0.125, 0.1926], ["Si", 0.125, 0.875, 0.1926], ["Si", 0.375, 0.625, 0.1926], ["Si", 0.625, 0.375, 0.1926], ["Si", 0.875, 0.125, 0.1926], ["Si", 0.625, 0.875, 0.1926], ["Si", 0.875, 0.625, 0.1926], ["Si", 0.0, 0.25, 0.1541], ["Si", 0.25, 0.0, 0.1541], ["Si", 0.0, 0.75, 0.1541], ["Si", 0.25, 0.5, 0.1541], ["Si", 0.5, 0.25, 0.1541], ["Si", 0.75, 0.0, 0.1541], ["Si", 0.5, 0.75, 0.1541], ["Si", 0.75, 0.5, 0.1541], ["Si", 0.125, 0.125, 0.1156], ["Si", 0.375, 0.375, 0.1156], ["Si", 0.125, 0.625, 0.1156], ["Si", 0.375, 0.875, 0.1156], ["Si", 0.625, 0.125, 0.1156], ["Si", 0.875, 0.375, 0.1156], ["Si", 0.625, 0.625, 0.1156], ["Si", 0.875, 0.875, 0.1156], ["Si", 0.0029, 0.9978, 0.0758], ["Si", 0.251, 0.2495, 0.0762], ["Si", 0.0002, 0.502, 0.0773], ["Si", 0.2504, 0.7511, 0.0769], ["Si", 0.4987, 0.999, 0.0773], ["Si", 0.7524, 0.2492, 0.0772], ["Si", 0.498, 0.5031, 0.076], ["Si", 0.7495, 0.7502, 0.076], ["Si", 0.1309, 0.3831, 0.0389], ["Si", 0.3745, 0.121, 0.0377], ["Si", 0.1309, 0.8754, 0.0365], ["Si", 0.3732, 0.6299, 0.0367], ["Si", 0.6284, 0.3781, 0.0394], ["Si", 0.8794, 0.1243, 0.0375], ["Si", 0.6194, 0.8723, 0.0376], ["Si", 0.8808, 0.6304, 0.0376], ["Si", 0.989, 0.2767, 0.0021], ["Si", 0.2699, 0.9816, 0.9958], ["Si", 0.0255, 0.7346, 0.9973], ["Si", 0.2322, 0.525, 0.9974], ["Si", 0.5235, 0.2307, 0.0034], ["Si", 0.7266, 0.0181, 0.0017], ["Si", 0.4751, 0.7707, 0.9959], ["Si", 0.7737, 0.4834, 0.0014], ["O", 0.8822, 0.8751, 0.3987], ["Sr", 0.3945, 0.091, 0.6375], ["Sr", 0.3897, 0.0947, 0.8399], ["O", 0.4859, 0.8857, 0.6487], ["O", 0.8764, 0.3749, 0.9919], ["Sr", 0.6919, 0.5942, 0.8398], ["Sr", 0.2758, 0.0119, 0.4428], ["O", 0.8401, 0.5052, 0.7955], ["O", 0.1316, 0.7753, 0.6598], ["O", 0.7625, 0.9662, 0.9603], ["Hf", 0.1715, 0.2878, 0.6811], ["Sr", 0.982, 0.4214, 0.7455], ["Sr", 0.3341, 0.4148, 0.6053], ["O", 0.8023, 0.3763, 0.6074], ["O", 0.1368, 0.5247, 0.7845], ["Sr", 0.919, 0.4546, 0.5571], ["Sr", 0.3903, 0.1894, 0.747], ["O", 0.6376, 0.1284, 0.3979], ["Sr", 0.0573, 0.0716, 0.7443], ["O", 0.0841, 0.0437, 0.5261], ["Sr", 0.9005, 0.8175, 0.6788], ["O", 0.5945, 0.3163, 0.4892], ["O", 0.8603, 0.7659, 0.8358], ["O", 0.2849, 0.7913, 0.4254], ["O", 0.6858, 0.3992, 0.8766], ["O", 0.238, 0.2276, 0.4277], ["O", 0.1217, 0.6326, 0.4022], ["O", 0.3672, 0.3135, 0.8125], ["O", 0.922, 0.0089, 0.5906], ["O", 0.4328, 0.2226, 0.5833], ["Sr", 0.5308, 0.8216, 0.717], ["Sr", 0.6907, 0.3521, 0.7696], ["O", 0.4975, 0.9725, 0.4295], ["O", 0.6136, 0.2099, 0.825], ["O", 0.61, 0.6235, 0.6873], ["O", 0.4691, 0.5534, 0.8713], ["Sr", 0.0146, 0.5774, 0.8367], ["Sr", 0.0529, 0.8941, 0.8316], ["O", 0.5277, 0.7151, 0.9564], ["Sr", 0.0459, 0.2839, 0.4623], ["Sr", 0.68, 0.1287, 0.4709], ["O", 0.8477, 0.6871, 0.6244], ["O", 0.5525, 0.4807, 0.8003], ["O", 0.3349, 0.9971, 0.5086], ["Sr", 0.7539, 0.7518, 0.946], ["O", 0.6284, 0.1276, 0.9908], ["Sr", 0.9711, 0.8381, 0.465], ["O", 0.8426, 0.1453, 0.898], ["O", 0.3836, 0.3762, 0.3951], ["Sr", 0.7505, 0.0973, 0.7197], ["Sr", 0.624, 0.1161, 0.9113], ["Sr", 0.4616, 0.4975, 0.7149], ["O", 0.7349, 0.5298, 0.9593], ["Sr", 0.1032, 0.9939, 0.6387], ["Sr", 0.8387, 0.2581, 0.8387], ["Sr", 0.8599, 0.7248, 0.7664], ["Sr", 0.2937, 0.8728, 0.7835], ["O", 0.1238, 0.6252, 0.986], ["Sr", 0.8581, 0.7965, 0.5609], ["O", 0.2936, 0.4693, 0.9602], ["Hf", 0.5584, 0.6356, 0.5412], ["O", 0.7041, 0.1127, 0.5436], ["O", 0.155, 0.2229, 0.6258], ["Sr", 0.5114, 0.9913, 0.5523], ["Sr", 0.6297, 0.3139, 0.558], ["O", 0.87, 0.1968, 0.7694], ["Sr", 0.4017, 0.7709, 0.8913], ["Sr", 0.1555, 0.6788, 0.7269], ["Sr", 0.4029, 0.3893, 0.4681], ["Sr", 0.5167, 0.4815, 0.9354], ["Sr", 0.6227, 0.7254, 0.6266], ["O", 0.5398, 0.5279, 0.4219], ["O", 0.5746, 0.2843, 0.7173], ["O", 0.3719, 0.6913, 0.7474], ["Sr", 0.3439, 0.5717, 0.8082], ["O", 0.4966, 0.5654, 0.5895], ["O", 0.732, 0.8893, 0.7414], ["O", 0.0, 0.3621, 0.6771], ["O", 0.5341, 0.9414, 0.8697], ["Sr", 0.7814, 0.499, 0.665], ["O", 0.064, 0.8444, 0.7641], ["Hf", 0.8945, 0.0818, 0.5392], ["O", 0.4783, 0.2783, 0.9632], ["O", 0.4345, 0.2543, 0.8876], ["Sr", 0.3208, 0.764, 0.6183], ["O", 0.9318, 0.0482, 0.6839], ["O", 0.335, 0.7661, 0.5512], ["O", 0.9387, 0.6161, 0.7087], ["O", 0.2593, 0.9681, 0.5914], ["O", 0.7326, 0.7185, 0.4303], ["O", 0.454, 0.6021, 0.4966], ["O", 0.1429, 0.5156, 0.584], ["O", 0.4697, 0.9984, 0.7741], ["Sr", 0.2708, 0.2576, 0.9384], ["Sr", 0.917, 0.2107, 0.6306], ["Sr", 0.154, 0.2968, 0.8112], ["O", 0.7998, 0.2698, 0.4279], ["Sr", 0.7293, 0.4752, 0.4575], ["O", 0.1824, 0.0674, 0.8091], ["O", 0.2561, 0.1165, 0.6906], ["O", 0.9676, 0.7957, 0.9598], ["O", 0.0813, 0.775, 0.5229], ["O", 0.0386, 0.2408, 0.9604], ["Sr", 0.4999, 0.7391, 0.4421], ["Hf", 0.517, 0.36, 0.847], ["Hf", 0.2125, 0.9047, 0.5391], ["O", 0.2113, 0.3719, 0.5041], ["Sr", 0.0513, 0.5736, 0.6413], ["O", 0.8438, 0.9515, 0.5034], ["O", 0.212, 0.0406, 0.9581], ["O", 0.931, 0.26, 0.5257], ["O", 0.0485, 0.0171, 0.4266], ["O", 0.625, 0.7965, 0.5585], ["Sr", 0.6542, 0.9776, 0.8097], ["O", 0.0138, 0.3786, 0.8634], ["O", 0.9648, 0.4787, 0.4327], ["Sr", 0.209, 0.2096, 0.5511], ["O", 0.3742, 0.8772, 0.9828], ["Sr", 0.8843, 0.3596, 0.9188], ["Sr", 0.2214, 0.5935, 0.5236], ["Sr", 0.9744, 0.0308, 0.9424], ["O", 0.721, 0.5564, 0.53], ["O", 0.2859, 0.4289, 0.6734], ["O", 0.158, 0.2786, 0.7395], ["O", 0.2422, 0.7723, 0.8429]]}, "structure_after_r2scan": {"lattice_angstrom": [[10.88, 0.0, 0.0], [0.0, 10.88, 0.0], [0.0, 0.0, 35.303]], "sites_fractional": [["Si", 0.9864, 0.9811, 0.385], ["Si", 0.2726, 0.2741, 0.3855], ["Si", 0.0181, 0.524, 0.3902], ["Si", 0.2274, 0.7312, 0.3861], ["Si", 0.5299, 0.0232, 0.3873], ["Si", 0.741, 0.2324, 0.3849], ["Si", 0.4842, 0.4811, 0.3811], ["Si", 0.7745, 0.7676, 0.3866], ["Si", 0.1236, 0.3797, 0.3497], ["Si", 0.3781, 0.124, 0.3489], ["Si", 0.1257, 0.873, 0.3464], ["Si", 0.3712, 0.6258, 0.3465], ["Si", 0.6306, 0.373, 0.3462], ["Si", 0.8799, 0.1247, 0.3471], ["Si", 0.6277, 0.8746, 0.3487], ["Si", 0.8784, 0.6243, 0.3483], ["Si", 0.0029, 0.2529, 0.3092], ["Si", 0.252, 0.0005, 0.3091], ["Si", 0.9994, 0.7491, 0.3079], ["Si", 0.2477, 0.4991, 0.3082], ["Si", 0.5009, 0.2489, 0.3083], ["Si", 0.7514, 0.0, 0.3086], ["Si", 0.5001, 0.7515, 0.3091], ["Si", 0.7528, 0.5019, 0.3086], ["Si", 0.125, 0.125, 0.2697], ["Si", 0.375, 0.375, 0.2697], ["Si", 0.125, 0.625, 0.2697], ["Si", 0.375, 0.875, 0.2697], ["Si", 0.625, 0.125, 0.2697], ["Si", 0.875, 0.375, 0.2697], ["Si", 0.625, 0.625, 0.2697], ["Si", 0.875, 0.875, 0.2697], ["Si", 0.0, 0.0, 0.2311], ["Si", 0.25, 0.25, 0.2311], ["Si", 0.0, 0.5, 0.2311], ["Si", 0.25, 0.75, 0.2311], ["Si", 0.5, 0.0, 0.2311], ["Si", 0.75, 0.25, 0.2311], ["Si", 0.5, 0.5, 0.2311], ["Si", 0.75, 0.75, 0.2311], ["Si", 0.125, 0.375, 0.1926], ["Si", 0.375, 0.125, 0.1926], ["Si", 0.125, 0.875, 0.1926], ["Si", 0.375, 0.625, 0.1926], ["Si", 0.625, 0.375, 0.1926], ["Si", 0.875, 0.125, 0.1926], ["Si", 0.625, 0.875, 0.1926], ["Si", 0.875, 0.625, 0.1926], ["Si", 0.0, 0.25, 0.1541], ["Si", 0.25, 0.0, 0.1541], ["Si", 0.0, 0.75, 0.1541], ["Si", 0.25, 0.5, 0.1541], ["Si", 0.5, 0.25, 0.1541], ["Si", 0.75, 0.0, 0.1541], ["Si", 0.5, 0.75, 0.1541], ["Si", 0.75, 0.5, 0.1541], ["Si", 0.125, 0.125, 0.1156], ["Si", 0.375, 0.375, 0.1156], ["Si", 0.125, 0.625, 0.1156], ["Si", 0.375, 0.875, 0.1156], ["Si", 0.625, 0.125, 0.1156], ["Si", 0.875, 0.375, 0.1156], ["Si", 0.625, 0.625, 0.1156], ["Si", 0.875, 0.875, 0.1156], ["Si", 0.0014, 0.9984, 0.076], ["Si", 0.2499, 0.25, 0.0761], ["Si", 0.9992, 0.5018, 0.077], ["Si", 0.2499, 0.7513, 0.077], ["Si", 0.4966, 0.9999, 0.0769], ["Si", 0.7513, 0.2492, 0.0772], ["Si", 0.4973, 0.5034, 0.0762], ["Si", 0.7483, 0.7504, 0.076], ["Si", 0.128, 0.3809, 0.0382], ["Si", 0.3707, 0.1211, 0.037], ["Si", 0.1276, 0.8743, 0.0371], ["Si", 0.371, 0.6286, 0.0368], ["Si", 0.6241, 0.3759, 0.0395], ["Si", 0.8757, 0.1225, 0.0374], ["Si", 0.6156, 0.8705, 0.0375], ["Si", 0.8772, 0.6291, 0.0371], ["Si", 0.9838, 0.2743, 0.0017], ["Si", 0.2641, 0.9794, 0.9958], ["Si", 0.0236, 0.7345, 0.9973], ["Si", 0.2287, 0.5256, 0.9976], ["Si", 0.5204, 0.2299, 0.0025], ["Si", 0.7218, 0.0169, 0.0017], ["Si", 0.4693, 0.7698, 0.9955], ["Si", 0.7683, 0.4797, 0.0017], ["O", 0.8794, 0.8759, 0.3957], ["Sr", 0.3723, 0.0931, 0.6383], ["Sr", 0.3553, 0.0953, 0.8406], ["O", 0.4595, 0.8868, 0.6472], ["O", 0.8731, 0.3742, 0.9917], ["Sr", 0.6602, 0.5887, 0.8383], ["Sr", 0.2688, 0.0137, 0.4418], ["O", 0.8045, 0.4922, 0.7938], ["O", 0.0922, 0.7829, 0.6607], ["O", 0.7572, 0.9629, 0.9604], ["Hf", 0.1326, 0.2893, 0.6806], ["Sr", 0.9452, 0.4254, 0.7434], ["Sr", 0.3454, 0.4355, 0.614], ["O", 0.7881, 0.3794, 0.6004], ["O", 0.1016, 0.5238, 0.7827], ["Sr", 0.9013, 0.437, 0.5464], ["Sr", 0.3471, 0.1844, 0.7458], ["O", 0.633, 0.1307, 0.3967], ["Sr", 0.004, 0.0674, 0.7457], ["O", 0.059, 0.0698, 0.5266], ["Sr", 0.8662, 0.819, 0.6782], ["O", 0.5744, 0.3386, 0.4909], ["O", 0.8353, 0.7518, 0.8347], ["O", 0.2857, 0.793, 0.4234], ["O", 0.6526, 0.3968, 0.8756], ["O", 0.2319, 0.2329, 0.4278], ["O", 0.1215, 0.632, 0.4005], ["O", 0.3306, 0.3138, 0.8123], ["O", 0.8959, 0.0143, 0.5894], ["O", 0.4088, 0.2376, 0.5883], ["Sr", 0.4967, 0.8107, 0.7136], ["Sr", 0.6506, 0.337, 0.7693], ["O", 0.4918, 0.9775, 0.4295], ["O", 0.5746, 0.2092, 0.8248], ["O", 0.5578, 0.6067, 0.6794], ["O", 0.4393, 0.5493, 0.8699], ["Sr", 0.9787, 0.569, 0.8354], ["Sr", 0.0228, 0.8861, 0.8317], ["O", 0.5205, 0.7138, 0.9556], ["Sr", 0.0314, 0.2744, 0.4613], ["Sr", 0.6683, 0.1538, 0.4719], ["O", 0.8158, 0.6898, 0.6237], ["O", 0.5166, 0.4779, 0.7976], ["O", 0.308, 0.0199, 0.5089], ["Sr", 0.7489, 0.7459, 0.9524], ["O", 0.6244, 0.1263, 0.9899], ["Sr", 0.9491, 0.8309, 0.4634], ["O", 0.8172, 0.1445, 0.8981], ["O", 0.3803, 0.3781, 0.395], ["Sr", 0.7, 0.0856, 0.7167], ["Sr", 0.5984, 0.114, 0.9116], ["Sr", 0.4281, 0.4915, 0.7191], ["O", 0.7254, 0.5221, 0.9594], ["Sr", 0.0702, 0.003, 0.6401], ["Sr", 0.8018, 0.256, 0.839], ["Sr", 0.8286, 0.7212, 0.7657], ["Sr", 0.2621, 0.8753, 0.782], ["O", 0.1225, 0.6267, 0.985], ["Sr", 0.8458, 0.7929, 0.5597], ["O", 0.2899, 0.4701, 0.9601], ["Hf", 0.5766, 0.6205, 0.5346], ["O", 0.6738, 0.1048, 0.5422], ["O", 0.1115, 0.2368, 0.6246], ["Sr", 0.4892, 0.9682, 0.5483], ["Sr", 0.6036, 0.3065, 0.5595], ["O", 0.8114, 0.1654, 0.7717], ["Sr", 0.3786, 0.7712, 0.8912], ["Sr", 0.1218, 0.6772, 0.7264], ["Sr", 0.3829, 0.406, 0.4686], ["Sr", 0.5066, 0.4815, 0.9345], ["Sr", 0.5894, 0.7255, 0.6219], ["O", 0.5341, 0.5332, 0.4209], ["O", 0.5334, 0.2704, 0.7161], ["O", 0.3379, 0.69, 0.7471], ["Sr", 0.3079, 0.5728, 0.8087], ["O", 0.5184, 0.5406, 0.5811], ["O", 0.7001, 0.8732, 0.7348], ["O", 0.9616, 0.3682, 0.6757], ["O", 0.5014, 0.9448, 0.8671], ["Sr", 0.7507, 0.5031, 0.6592], ["O", 0.0296, 0.8414, 0.7638], ["Hf", 0.8675, 0.0813, 0.537], ["O", 0.4768, 0.2757, 0.9615], ["O", 0.4018, 0.253, 0.8873], ["Sr", 0.2759, 0.7752, 0.6185], ["O", 0.891, 0.0525, 0.6832], ["O", 0.3177, 0.8009, 0.5522], ["O", 0.9048, 0.6169, 0.7072], ["O", 0.2225, 0.9883, 0.592], ["O", 0.736, 0.7185, 0.4283], ["O", 0.4484, 0.617, 0.4956], ["O", 0.1874, 0.5747, 0.5953], ["O", 0.4398, 0.9978, 0.7701], ["Sr", 0.2606, 0.2563, 0.9418], ["Sr", 0.882, 0.2119, 0.6301], ["Sr", 0.1188, 0.293, 0.8102], ["O", 0.7925, 0.2751, 0.4256], ["Sr", 0.7321, 0.4813, 0.452], ["O", 0.1487, 0.0639, 0.8084], ["O", 0.2202, 0.1198, 0.6873], ["O", 0.9656, 0.7968, 0.9599], ["O", 0.0663, 0.788, 0.523], ["O", 0.0287, 0.2379, 0.9593], ["Sr", 0.501, 0.7456, 0.4397], ["Hf", 0.4802, 0.3607, 0.847], ["Hf", 0.1849, 0.9268, 0.5392], ["O", 0.1805, 0.3894, 0.5098], ["Sr", 0.0259, 0.576, 0.6399], ["O", 0.8279, 0.9438, 0.5038], ["O", 0.2037, 0.0362, 0.958], ["O", 0.8715, 0.2536, 0.513], ["O", 0.041, 0.0171, 0.4264], ["O", 0.6148, 0.7837, 0.5544], ["Sr", 0.6207, 0.9875, 0.8079], ["O", 0.9802, 0.3719, 0.8615], ["O", 0.9629, 0.4757, 0.4296], ["Sr", 0.2054, 0.2183, 0.5553], ["O", 0.3694, 0.8767, 0.9822], ["Sr", 0.8644, 0.3524, 0.9192], ["Sr", 0.2235, 0.6148, 0.5284], ["Sr", 0.9626, 0.0292, 0.942], ["O", 0.7475, 0.5729, 0.5197], ["O", 0.2509, 0.4274, 0.6784], ["O", 0.1082, 0.2693, 0.7388], ["O", 0.2192, 0.7729, 0.8417]]}, "definitions": "The barrier for holes is the channel's valence edge less the insulator's, and that for electrons is the insulator's conduction edge less the channel's. By our own rule, the glass's valence edge passes over one filled level for every 20 anions, which in oxides usually puts it 0.2 to 0.7 eV under the highest, and with nitrogen can put it further. Its conduction edge passes over up to as many empty levels that are spread over fewer than ten atoms.", "run_times": ["r²SCAN and HSE06 on the channel's crystal in our DFT code (8 atoms): 26 s on 16 vCPUs (Intel Xeon).", "melt, quench and vibrations of the glass with PET-MAD, 6 runs (101 atoms): 1,676 to 2,300 s each on 4 vCPUs (AMD EPYC).", "r²SCAN relaxation of the glass in our DFT code, 6 runs (101 atoms): 177 to 841 s each on 16 vCPUs (AMD EPYC, Intel Xeon).", "levels of the glass in our DFT code, once with HSE06 and twice with dielectric-dependent PBE0, 6 runs (101 atoms): 343 to 784 s each on 16 vCPUs (AMD EPYC).", "melt and quench of the insulator on the channel with PET-MAD, 10 runs (213 atoms): 531 to 1,423 s each on 16 vCPUs (AMD EPYC, Intel Xeon).", "r²SCAN relaxation of the stack in our DFT code, 10 runs (213 atoms): 207 to 408 s each on 16 vCPUs (AMD EPYC, Intel Xeon)."]}